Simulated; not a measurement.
{"formula": "KNaPa2O6", "space_group": "R3", "property": "relaxed structure and formation energy", "method": {"name": "r²SCAN", "program": "dft", "known_error": "On compounds of Pa to Cm in our tests, with or without rVV10, it missed over 50 measured formation enthalpies by 0.07 to 0.08 eV per atom and 147 volumes by 2.2% on average. Its competing phases and elements may have used any of our builds. Put on one zero, their energies agreed within 0.13 meV per atom in nine of ten, but about one magnetic run in fifty ended in another state."}, "notes": ["The values with spin–orbit coupling rest on a further run, with no atom moved. All the others leave it out. With Pa to Cm we haven't tested the coupling's effect on the formation energy against measurement, and it can differ much between functionals and between programs.", "The hull is built from a list of measured and predicted phases of these elements, in the same method. Most of those were relaxed by a learned potential and then loosely by DFT, which in a few left the potential's cell as it was.", "In our tests the cohesive energies of Th to Cm missed by up to 1 eV per atom.", "A label such as Pa1 counts that element's sites, in the structure's order.", "The formation energy is relative to bcc K, bcc Na, tetragonal Pa and O₂ molecules.", "Our list of phases has no other structure of this formula, so none was compared.", "Few compounds of Pa have been made, so a missing competing phase is likelier than usual.", "Protactinium has no stable isotope, so this crystal is radioactive.", "Where empty 5f levels set the gap, that in r²SCAN can be far narrower than a hybrid functional's, and we haven't tested it against measurement.", "With spin–orbit coupling a gap in r²SCAN is usually too narrow, so it needn't be nearer the real one than the gap without."], "structure": {"cell": {"a": 6.019, "c": 14.996}, "sites": [["K", "3a", 0, 0, 0], ["Na", "3a", 0, 0, 0.4777], ["Pa", "3a", 0, 0, 0.25], ["Pa", "3a", 0, 0, 0.7522], ["O", "9b", 0.0011, 0.4181, 0.5021], ["O", "9b", 0.0081, 0.5586, 0.0054]], "relaxed_in": "r²SCAN", "before_relaxation": {"source": "a calculated one from the Alexandria database", "space_group": "R3", "cell": {"a": 6.068, "c": 15.103}, "sites": [["K", "3a", 0, 0, 0], ["Na", "3a", 0, 0, 0.4802], ["Pa", "3a", 0, 0, 0.2501], ["Pa", "3a", 0, 0, 0.752], ["O", "9b", 0.0009, 0.4247, 0.5019], ["O", "9b", 0.0067, 0.5541, 0.0047]]}}, "values": {"formation_energy_eV_per_atom": -3.318, "energy_above_hull_meV_per_atom": 25, "cohesive_energy_eV_per_atom": 6.49, "band_gap_eV": 3.47, "gap_is_direct": true, "least_direct_gap_eV": 3.47, "density_g_per_cm3": 6.57, "volume_Å3_per_atom": 15.68, "magnetic_order": "none", "formation_energy_with_spin_orbit_eV_per_atom": -3.339, "band_gap_with_spin_orbit_eV": 2.83, "least_direct_gap_with_spin_orbit_eV": 2.83, "dimensions_of_bonding": 3, "is_polar": true, "nearest_neighbours_Å": {"Pa–O": 2.17, "Na–O": 2.54, "K–O": 2.68}, "neighbours": {"K": "12 O (3 at 2.68 and 9 at 3.06 to 3.34 Å) [distorted KO₁₂ cuboctahedron]", "Na": "6 O (3 at 2.54 and 3 at 2.71 Å)", "Pa1": "6 O at 2.18 Å [PaO₆ octahedron, angles 87 to 94°]", "Pa2": "6 O (3 at 2.17 and 3 at 2.19 Å) [PaO₆ octahedron, angles 85 to 92°]", "O1": "2 Pa at 2.18 and 2.19 Å (154° apart), 1 Na at 2.54 Å and 2 K at 3.06 and 3.11 Å", "O2": "2 Pa at 2.17 and 2.18 Å (162° apart), 2 K at 2.68 and 3.34 Å and 1 Na at 2.71 Å"}, "shortest_distances_of_other_pairs_Å": {"Na–Pa": 3.42, "K–Pa": 3.69}, "lowest_mixture_of_other_formulas": [{"formula": "KPaO3", "space_group": "Pm-3m", "share_of_atoms": 0.5, "formation_energy_eV_per_atom": -3.368, "structure_is_from": "the Materials Project"}, {"formula": "NaPa3O8", "space_group": "C2/m", "share_of_atoms": 0.3, "formation_energy_eV_per_atom": -3.708, "structure_is_from": "our own calculations"}, {"formula": "Na3PaO4", "space_group": "Fmmm", "share_of_atoms": 0.2, "formation_energy_eV_per_atom": -2.733, "structure_is_by_analogy": true}], "energy_above_that_mixture_meV_per_atom": 25}, "notes_on_the_results": {"notes": ["DFT reaches this structure both by itself and after a learned potential has taken the relaxation's first steps. No distortion of lower symmetry was looked for, except any that an order of spins or orbitals brings, so the crystal may be unstable against one.", "Through its 6 O, Na shares a face with 1 Pa, edges with 3 Pa, and corners with 3 Pa. Through its 6 O, Pa1 shares a face with 1 Na, and corners with 3 Na and 6 Pa (Pa–O–Pa 154 to 162°). Through its 6 O, Pa2 shares edges with 3 Na, and corners with 6 Pa (Pa–O–Pa 154 to 162°). That count leaves out K.", "No moments survive from a start with parallel spins.", "The band gap is direct, at a point near k = (0, 0, 0.14). Here k is in the reciprocal axes of the conventional cell."]}, "run_times": {"relaxation_and_ground_state": ["The learned potential PET-MAD, first guess at the structure, which DFT may not use (10 atoms): 20 s on 4 vCPUs (Intel Xeon).", "r²SCAN single point, 4 runs (10 atoms): from 9 s (4×4×4 k-mesh, spin-polarised) to 16 s (6×6×6 k-mesh) on 4 vCPUs (Intel Xeon), summing to 43 s.", "r²SCAN relaxation, 2 runs (10 atoms): 11 s (50 k-points, 5 steps) and 23 s (4×4×4 k-mesh, 8 steps) on 4 vCPUs (Intel Xeon).", "r²SCAN single point with band energies, 3 runs (10 atoms, 4×4×4 k-mesh): from 16 s (bands at 3 k-points) to 24 s (bands at 80 k-points) on 4 vCPUs (Intel Xeon), summing to 56 s.", "r²SCAN+SOC single point with band energies, 2 runs (10 atoms, 50 k-points): 12 s (bands at 10 k-points) and 21 s (with a search for the band edges over many further k-points) on 16 vCPUs (Intel Xeon).", "Together these used 19 vCPU-minutes."]}}